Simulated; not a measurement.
{"formula": "SrNi2Pt3", "space_group": "P6/mmm", "property": "plasma frequency and Fermi velocity", "method": {"name": "r²SCAN", "program": "The DFT code and BoltzTraP2 26.3.1", "known_error": "In our tests on 28 metals, its plasma frequencies missed the measured ones by 13% in the median and were mostly too high, most of all in the magnets Fe and FeSn, at 1.7 and 2.6 times the measured."}, "notes": ["BoltzTraP2 interpolated the bands from 549 irreducible k-points. The sums over the Fermi surface are at 300 K, without spin–orbit coupling. The plasma frequency is Drude's, unscreened. All electrons are taken to have one mean free path λ, which isn't calculated. Correlations that make electrons heavier are left out.", "These are the figures of the magnetic order that is given, and can change much with that order."], "caution": "The crystal's structure or ground state is in some doubt; see the notes after the results.", "structure": {"cell": {"a": 5.394, "c": 4.026}, "sites": [["Sr", "1a", 0, 0, 0], ["Ni", "2c", "1/3", "2/3", 0], ["Pt", "3g", 0.5, 0, 0.5]], "relaxed_in": "r²SCAN", "starting_structure": "a calculated one from the Alexandria database"}, "values": {"plasma_frequency_eV": 3.57, "rms_fermi_velocity_1e5_m_per_s": 3.81, "resistivity_times_mean_free_path_1e-16_ohm_m2": 16.0, "lowest_plasma_frequency_eV": 2.91, "highest_plasma_frequency_eV": 3.85, "resistivity_times_mean_free_path_along_best_axis_1e-16_ohm_m2": 14.4, "resistivity_times_mean_free_path_along_worst_axis_1e-16_ohm_m2": 20.5}, "ground_state": {"method": "r²SCAN", "program": "dft", "energy_above_hull_meV_per_atom": 23, "magnetic_order": "antiferromagnetic"}, "notes_on_the_results": {"notes": ["The plasma frequency is 3.85 eV in the ab plane and 2.91 along c, with a root mean square of 3.57. On their own k-mesh, these sums have 0.57 states per eV and atom at the Fermi level.", "The resistivity times λ is 14.4 × 10⁻¹⁶ Ω m² in the ab plane and 20.5 along c, with a harmonic mean of 16.0.", "The remaining notes are on the crystal's structure and ground state.", "Only some starts reach its moments, and DFT often gives such a metal moments that the real one lacks, so this one's may not be real."]}, "run_times": {"this_property": ["r²SCAN single point with band energies, 8 runs (12 atoms, 486 k-points, spin-polarised): from 17 s (bands at 48 k-points) to 55 s (bands at 320 k-points) on 16 vCPUs (AMD EPYC), summing to 4.7 min.", "BoltzTraP2, band interpolation and Boltzmann transport, 4 runs (12 atoms, 22 bands): from 6 s (48 irreducible k-points) to 10 s (549 irreducible k-points) on 4 vCPUs (AMD EPYC), summing to 30 s.", "Together these used 77 vCPU-minutes."]}}